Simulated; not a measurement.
{"formula": "ZrSiS", "space_group": "P4/nmm", "property": "sound speeds, the Debye temperature, and rough estimates of the thermal conductivity", "method": {"name": "Christoffel's equation for sound, starting from the crystal as relaxed in vdW-DF2", "program": "VASP 6.6.1", "run_in": "vdW-DF2", "by_quantity": ["Debye temperature, longitudinal speed of sound, transverse speed of sound: vdW-DF2, from the elastic constants"], "in_general": "The elastic constants, from strained cells in the ground state's own method, give the speeds and the Debye temperature. Cahill's model gives the conductivity of a glass, and Slack's formula a rough one for the crystal, with no scattering calculated and the anharmonicity guessed from Poisson's ratio. In our test on 51 measured crystals, with r²SCAN's elastic constants, Slack's was typically off by a factor of 2.6, either way. The ground state's own program gives the stresses. Our own scripts fit the elastic constants to them, and apply the published formulas."}, "values": {"longitudinal_sound_speed_of_a_polycrystal_in_km/s": 6.58, "shear_sound_speed_of_a_polycrystal_in_km/s": 3.94, "Debye_mean_of_the_sound_speeds_in_km/s": 4.32, "highest_sound_speed_in_any_direction_in_km/s": 7.1, "lowest_sound_speed_in_any_direction_in_km/s": 3.26, "acoustic_impedance_of_a_polycrystal_in_MRayl": 29.9, "Debye_temperature_from_the_elastic_constants_in_K": 487, "least_lattice_thermal_conductivity_at_300_K_by_Cahill's_model_in_W/(m_K)": 0.99, "lattice_thermal_conductivity_at_300_K_by_Slack's_formula_in_W/(m_K)": null}, "structure": {"origin_choice": 2, "cell": {"a": 3.639, "c": 8.364}, "sites": [["Zr", "2c", 0.25, 0.25, 0.2648], ["Si", "2a", 0.75, 0.25, 0], ["S", "2c", 0.25, 0.25, 0.6251]], "relaxed_in": "vdW-DF2", "starting_structure": "a measured one from the Crystallography Open Database"}, "notes_on_the_results": {"notes": ["Sound, from the elastic constants by VASP's vdW-DF2: in a polycrystal 6.58 km/s lengthwise and 3.94 in shear, from a bulk modulus of 103 GPa, a shear modulus of 70.3 GPa and a density of 4.54 g/cm³. Its acoustic impedance is 29.9 MRayl.", "The three waves' speeds in km/s are 6.91, 4.60 and 4.02 along a; 5.37, 4.02 and 4.02 along c. Over all directions they range from 3.26 to 7.10.", "Debye temperature: 487 K, from a mean speed of 4.32 km/s, which is over the single crystal's directions and weights the slowest waves most.", "Cahill's model gives 0.99 W/(m K) at 300 K for the conductivity that its lattice would have as a glass, which is roughly the least that it could have.", "In vdW-DF2 it is a metal, whose electrons carry and scatter heat, so Slack's estimate is left out."]}, "run_times": {"this_calculation": ["The learned potential PET-OMat, finite-difference Hessian to precondition DFT's relaxation, 4 runs (6 atoms): 11 to 12 s each on 4 vCPUs (AMD EPYC), summing to 45 s.", "VASP, vdW-DF2 relaxation in a fixed cell for the elastic constants, 4 runs (6 atoms, 2,888 k-points): from 6.8 min (3 steps) to 17 min (4 steps) on 16 vCPUs, summing to 42 min.", "Together these used 11 vCPU-hours."]}}